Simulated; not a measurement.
{"formula": "KFeCl4", "space_group": "Pnna", "property": "magnetic ordering temperature, exchange couplings and magnons", "method": {"name": "r²SCAN+U+rVV10 (U = 2.5 eV on Fe) fit to collinear orders' energies, with a classical Monte Carlo", "program": "The DFT code and UppASD 6.0.2", "known_error": "On oxides and fluorides with a U it was mostly too low, and came within a quarter of the measured ordering temperature for 7 of 9 in our first test but only 1 of 11 in a second, where it gave 0.1 to 2 times the measured one, and it was far too high for a ferromagnetic iodide."}, "notes": ["These values belong to the calculated collinear order, which may well not be the real one, and another order would have others.", "The couplings are from the energies of collinear orders, with the relaxed crystal held. 15 runs were made, in cells of up to 48 atoms. The k-meshes have 8 to 16 points.", "The model leaves out anisotropy, which can hold a collinear order against a small gain.", "The Curie–Weiss temperature is much rougher than an ordering temperature, and can have the wrong sign where couplings compete.", "A coupling's neighbours are the number of such pairs that an atom of its first site has, on average.", "With the same couplings, quantum spins S would have mean-field and Curie–Weiss temperatures (S + 1)/S times as large as these classical ones.", "With a U the couplings and magnons may still be too strong. Classical spins order too low, which can hide that in the temperature.", "The remaining notes are on the crystal's structure and ground state.", "In our tests on five chlorides and bromides, the gap in r²SCAN with a U was up to 1.5 eV too narrow.", "r²SCAN+U+rVV10 can choose the wrong magnetic order, or give one to a crystal that really has none."], "caution": "Some of these results are doubtful; see the notes after them.", "values": {"neel_temperature_K": null, "mean_field_temperature_K": null, "curie_weiss_temperature_K": -19, "model_keeps_the_order": false, "magnon_bandwidth_meV": null, "mean_spins_with_what_they_induce_μB": {"Fe": 5.0}, "chief_couplings": [{"pair": "Fe–Fe", "distance_Å": 4.98, "neighbours": 2, "spins": "parallel", "J_meV": 0.18}, {"pair": "Fe–Fe", "distance_Å": 5.06, "neighbours": 2, "spins": "opposed", "J_meV": 0.02}, {"pair": "Fe–Fe", "distance_Å": 7.04, "neighbours": 2, "spins": "opposed", "J_meV": -0.51}, {"pair": "Fe–Fe", "distance_Å": 7.3, "neighbours": 2, "spins": "parallel", "J_meV": -0.52}, {"pair": "Fe–Fe", "distance_Å": 7.7, "neighbours": 4, "spins": "opposed", "J_meV": -0.8}, {"pair": "Fe–Fe", "distance_Å": 7.7, "neighbours": 4, "spins": "opposed", "J_meV": -0.03}, {"pair": "Fe–Fe", "distance_Å": 8.84, "neighbours": 4, "spins": "parallel", "J_meV": -0.01}]}, "structure": {"cell": {"a": 7.296, "b": 9.642, "c": 9.531}, "sites": [["K", "4d", 0.1787, 0.25, 0.25], ["Fe", "4c", 0.25, 0, 0.6838], ["Cl", "8e", 0.0086, 0.0455, 0.8165], ["Cl", "8e", 0.1674, 0.679, 0.9468]], "relaxed_in": "r²SCAN+U+rVV10 (U = 2.5 eV on Fe)", "starting_structure": "a calculated one from the Materials Cloud three-dimensional crystals database, as copied in the data set Massive Atomic Diversity"}, "ground_state": {"method": "r²SCAN+U+rVV10", "program": "dft", "energy_above_hull_meV_per_atom": 0, "magnetic_order": "antiferromagnetic"}, "notes_on_the_results": {"notes": ["They are fitted to E = −Σ J e·e over pairs of unit vectors, so a positive J favours parallel spins. There are 7 couplings, out to 8.8 Å, which take in those of longer bonds. The fit misses the energies by 0.02 meV per spin, where those energies span 4.6 meV per spin. One of the orders lies 0.28 meV per spin below the calculated order.", "All of one atom's couplings add up to: Fe +3.55 meV. In such a sum each counts as positive where it favours this order. In the model, parallel spins lie 4.3 meV per spin above this order, with the structure held.", "Cooled in UppASD, the model ends in a spiral or canted state, 0.29 meV per spin below this order. That gain is 14.1% of the cooled state's energy. In that state the Fe–Fe pairs at 7.30 Å that are parallel in this order have a mean cosine of −1.00, and the Fe–Fe pairs at 7.70 Å that are opposed in this order have a mean cosine of 0.00.", "In a classical Monte Carlo (UppASD) the cooled state orders at 11 K, against 16 K in mean field. Since that state isn't the collinear order that was calculated, neither of its temperatures is given as a value.", "The remaining notes are on the crystal's structure and ground state.", "The crystal's relaxation began in space group P2_1/c with 24 atoms in the primitive cell, and ended within 0.03 Å of the higher symmetry of space group Pnna."]}, "run_times": {"this_property": ["r²SCAN+U+rVV10 single point, 15 runs (spin-polarised): from 12 s (24 atoms, 16 k-points) to 27 s (48 atoms, 8 k-points) on 16 vCPUs (AMD EPYC), summing to 4.6 min.", "UppASD, classical Heisenberg Monte Carlo temperature scan with the model's ground state (4 spins and 40 couplings per cell, supercells of some thousands of spins): 39 s on 16 vCPUs (Intel Xeon).", "Together these used 84 vCPU-minutes."]}}